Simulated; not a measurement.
{"formula": "CuZn2AlS4", "space_group": "I-42m", "property": "Bader charges", "method": {"name": "r²SCAN, with Bader's analysis of the density", "program": "our DFT code", "known_error": "In our tests on over 100 crystals, our DFT code's and VASP's mean charges of an element differed by 0.01 e in the median, and by about 0.3 e at most, in perchlorates, where our DFT code's match a calculation with all the electrons."}, "notes": ["A Bader charge is not an oxidation state: in a salt it's usually smaller, and in an alloy it also counts how the atoms share the space.", "Our own script averages the atoms' charges, and gives any maximum of the density on a bond between two like atoms of a non-metal or metalloid to those atoms.", "The remaining notes are on the crystal's structure and ground state.", "r²SCAN puts Cu's and Ag's filled d levels too high, so such a compound's gap is typically 0.6 to 1.1 eV too narrow, and can close."], "values": {"mean_charges_e": {"Cu": 0.53, "Zn": 0.96, "Al": 2.34, "S": -1.2}, "mean_basin_volumes_Å3": {"Cu": 14.1, "Zn": 12.9, "Al": 5.3, "S": 26.6}}, "structure": {"cell": {"a": 5.343, "c": 10.63}, "sites": [["Cu", "2a", 0, 0, 0], ["Zn", "4d", 0, 0.5, 0.25], ["Al", "2b", 0, 0, 0.5], ["S", "8i", 0.2463, 0.2463, 0.3786]], "relaxed_in": "r²SCAN", "starting_structure": "a calculated one, made by putting other elements into a structure from the Materials Project or the Crystallography Open Database and relaxing it with the learned potential PET-OMat"}, "ground_state": {"method": "r²SCAN", "program": "our DFT code", "energy_above_hull_meV_per_atom": 1, "magnetic_order": "none"}, "run_times": {"this_property": ["Our DFT code, r²SCAN single point with Bader charges (8 atoms, 245 k-points): 12 s on 4 vCPUs (AMD EPYC)."]}}